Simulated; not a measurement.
{"formula": "Sc2RhCuAl4", "space_group": "Amm2", "property": "relaxed structure and formation energy", "method": {"name": "r²SCAN", "program": "dft", "known_error": "On alloys and other crystals with few anions or none in our tests, it missed measured formation enthalpies by 0.05 eV per atom and volumes by 1.5% on average. Its competing phases and elements may have used any of our builds. Put on one zero, their energies agreed within 0.13 meV per atom in nine of ten, but about one magnetic run in fifty ended in another state."}, "notes": ["A learned potential took the relaxation's first steps, and DFT finished it. No distortion of lower symmetry was looked for, except any that an order of spins or orbitals brings, so the crystal may be unstable against one.", "The hull is built from a list of measured and predicted phases of these elements, in the same method. Most of those were relaxed by a learned potential and then loosely by DFT, which in a few left the potential's cell as it was.", "In our tests the cohesive energies of 22 transition metals missed by 0.4 eV per atom on average, and a compound carries its elements' errors in proportion.", "The states at the Fermi level are averaged over about 0.1 eV.", "A label such as Sc1 counts that element's sites, in the structure's order.", "The formation energy is relative to hcp Sc (ferromagnetic in r²SCAN, unlike the real metal; the moments lower that metal by about 40 meV per Sc atom), fcc Rh, fcc Cu and fcc Al.", "Our list of phases has no other structure of this formula, so none was compared."], "structure": {"cell": {"a": 6.745, "b": 4.085, "c": 9.656}, "sites": [["Sc", "2a", 0, 0, 0], ["Sc", "2b", 0.5, 0, 0.1412], ["Rh", "2a", 0, 0, 0.279], ["Cu", "2b", 0.5, 0, 0.8602], ["Al", "4c", 0.2005, 0, 0.7124], ["Al", "4c", 0.3038, 0, 0.4283]], "relaxed_in": "r²SCAN", "before_relaxation": {"source": "a calculated one from the Open Quantum Materials Database", "space_group": "Amm2", "cell": {"a": 6.752, "b": 4.111, "c": 9.713}, "sites": [["Sc", "2a", 0, 0, 0], ["Sc", "2b", 0.5, 0, 0.1424], ["Rh", "2a", 0, 0, 0.2789], ["Cu", "2b", 0.5, 0, 0.8616], ["Al", "4c", 0.2012, 0, 0.7108], ["Al", "4c", 0.303, 0, 0.4303]]}}, "values": {"formation_energy_eV_per_atom": -0.701, "energy_above_hull_meV_per_atom": 13, "cohesive_energy_eV_per_atom": 4.67, "band_gap_eV": 0.0, "states_at_fermi_level_per_eV_per_atom": 0.42, "unenhanced_sommerfeld_coefficient_mJ_per_K2_per_mol_of_atoms": 0.98, "density_g_per_cm3": 4.55, "volume_Å3_per_atom": 16.63, "magnetic_order": "none", "dimensions_of_bonding": 3, "is_polar": true, "nearest_neighbours_Å": {"Cu–Al": 2.47, "Rh–Al": 2.51, "Sc–Rh": 2.69, "Sc–Cu": 2.71}, "neighbours": {"Sc1": "3 Rh (1 at 2.69 and 2 at 2.95 Å), 10 Al (4 at 2.97, 2 at 3.09 and 4 at 3.19 Å), 2 Cu at 3.63 Å and 2 Sc at 3.64 Å", "Sc2": "3 Cu (1 at 2.71 and 2 at 2.94 Å), 10 Al (4 at 2.95, 2 at 3.07 and 4 at 3.19 Å), 2 Rh at 3.63 Å and 2 Sc at 3.64 Å", "Rh": "6 Al (2 at 2.51 and 4 at 2.53 Å) and 3 Sc (1 at 2.69 and 2 at 2.95 Å)", "Cu": "6 Al (2 at 2.47 and 4 at 2.52 Å) and 3 Sc (1 at 2.71 and 2 at 2.94 Å)", "Al1": "1 Cu at 2.47 Å, 2 Rh at 2.53 Å, 4 Al (1 at 2.70, 1 at 2.83 and 2 at 3.00 Å) and 5 Sc (2 at 2.95, 1 at 3.09 and 2 at 3.19 Å)", "Al2": "1 Rh at 2.51 Å, 2 Cu at 2.52 Å, 4 Al (1 at 2.65, 1 at 2.83 and 2 at 3.00 Å) and 5 Sc (2 at 2.97, 1 at 3.07 and 2 at 3.19 Å)"}, "lowest_mixture_of_other_formulas": [{"formula": "Sc2Rh3Al9", "space_group": "C2/c", "share_of_atoms": 0.438, "formation_energy_eV_per_atom": -0.859, "structure_is_from": "Alexandria"}, {"formula": "ScCuAl", "space_group": "P-62m", "share_of_atoms": 0.375, "formation_energy_eV_per_atom": -0.493, "structure_is_by_analogy": true}, {"formula": "Sc2RhAl3", "space_group": "P6_3/mmc", "share_of_atoms": 0.188, "formation_energy_eV_per_atom": -0.818, "structure_is_from": "OQMD"}], "energy_above_that_mixture_meV_per_atom": 13}, "notes_on_the_results": {"notes": ["No lower state came from starting with parallel or opposed spins."]}, "run_times": {"relaxation_and_ground_state": ["The learned potential PET-MAD, first guess at the structure, which DFT may not use (8 atoms): 14 s on 4 vCPUs (AMD EPYC).", "r²SCAN single point, 8 runs (8 atoms): from 9 s (72 k-points, spin-polarised) to 23 s (240 k-points, spin-polarised, light settings) on 4 vCPUs (AMD EPYC), summing to 2.1 min.", "r²SCAN single point, 4 runs (16 atoms, spin-polarised, light settings): from 12 s (120 k-points) to 17 s (144 k-points) on 16 vCPUs (AMD EPYC), summing to 59 s.", "r²SCAN relaxation (8 atoms, 288 k-points, 5 steps): 9 s on 16 vCPUs (AMD EPYC).", "r²SCAN single point with band energies (8 atoms, 320 k-points, bands at 286 k-points): 11 s on 16 vCPUs (AMD EPYC).", "Together these used 31 vCPU-minutes."]}}